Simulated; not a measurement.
{"formula": "TaSbO4", "space_group": "Pnna", "property": "Seebeck coefficient against doping and temperature", "of": {"carriers": "electrons"}, "method": {"name": "Boltzmann equation at a constant relaxation time, on HSE06's bands with spin–orbit coupling, as our own script fitted them to its levels and r²SCAN's", "program": "The DFT code and BoltzTraP2 26.3.1", "known_error": "In our only tests with gaps over 1 eV in r²SCAN, on three oxides and TiCoSb, whose gaps reach 2.2 eV, it fell short of all 14 measured coefficients, typically by a third. Our checks add no k-points between the lines that a note describes, so a value can occasionally be off by several times what they show, above all where many bands cross near an edge, as in a supercell."}, "notes": ["Each mass is that of one parabolic band with as many electrons and the same conductivity or Seebeck coefficient.", "The values without an axis are for grains of all orientations side by side.", "While one sign of carrier conducts, the coefficient depends on how the relaxation time changes with energy, and not on its length. The second set of values has scattering in proportion to the density of states, which in doped crystals missed measurements by more, nearly always falling short, and sometimes had the wrong sign.", "Doping only moves the Fermi level in the static crystal's bands, which is crude at 10²¹ per cm³. Phonon drag and polarons are left out, and whether the crystal can be so doped or so heated isn't calculated.", "The remaining notes are on the crystal's structure and ground state.", "In a wide-gap oxide of Ti, V, Nb, Ta, Mo or W, the gap in r²SCAN is typically 0 to 15% below the measured edge of absorption, by our tests."], "caution": "Some of these results are doubtful; see the notes after them.", "structure": {"cell": {"a": 5.56, "b": 11.887, "c": 4.97}, "sites": [["Ta", "4d", 0.1236, 0.25, 0.25], ["Sb", "4c", 0.25, 0, 0.6958], ["O", "8e", 0.0808, 0.0948, 0.4165], ["O", "8e", 0.1513, 0.6991, 0.5075]], "relaxed_in": "r²SCAN", "starting_structure": "a calculated one from the Materials Project"}, "values": {"net_doping_per_cm3": [1e+18, 1e+19, 1e+20, 1e+21], "seebeck_coefficient_microvolt_per_K": {"300 K": [-632, -434, -246, -93], "600 K": [-730, -532, -336, -152], "900 K": [-777, -579, -381, -189]}, "seebeck_coefficient_with_scattering_by_density_of_states_microvolt_per_K": {"300 K": [-551, -354, -170, -56], "600 K": [-659, -461, -268, -103], "900 K": [-718, -520, -324, -142]}, "seebeck_coefficient_by_axis_microvolt_per_K": {"a": {"300 K": [-650, -452, -260, -94], "600 K": [-738, -540, -342, -155], "900 K": [-781, -583, -385, -191]}, "b": {"300 K": [-592, -395, -213, -86], "600 K": [-708, -510, -316, -141], "900 K": [-764, -566, -369, -182]}, "c": {"300 K": [-633, -436, -246, -94], "600 K": [-731, -533, -336, -153], "900 K": [-777, -578, -380, -188]}}, "conductivity_over_relaxation_time_1e18_per_ohm_m_s": {"300 K": [0.017, 0.17, 1.7, 16], "600 K": [0.016, 0.16, 1.6, 15], "900 K": [0.014, 0.14, 1.4, 13]}, "conductivity_over_relaxation_time_by_axis_1e18_per_ohm_m_s": {"a": {"300 K": [0.021, 0.21, 2.2, 24], "600 K": [0.022, 0.22, 2.3, 22], "900 K": [0.021, 0.21, 2.1, 20]}, "b": {"300 K": [0.01, 0.1, 0.95, 7.3], "600 K": [0.0077, 0.077, 0.75, 6.5], "900 K": [0.0064, 0.064, 0.63, 5.7]}, "c": {"300 K": [0.018, 0.18, 1.9, 18], "600 K": [0.018, 0.18, 1.8, 17], "900 K": [0.016, 0.16, 1.6, 15]}}, "fermi_level_above_the_conduction_band_bottom_eV": {"300 K": [-0.12, -0.06, 0.01, 0.12], "600 K": [-0.3, -0.18, -0.06, 0.1], "900 K": [-0.51, -0.33, -0.15, 0.06]}, "conductivity_mass_in_electron_masses": {"300 K": [1.7, 1.7, 1.7, 1.7], "600 K": [1.8, 1.8, 1.8, 1.9], "900 K": [2.0, 2.0, 2.0, 2.1]}, "seebeck_mass_in_electron_masses": {"300 K": [2.9, 2.9, 3.0, 3.3], "600 K": [3.1, 3.1, 3.1, 3.1], "900 K": [3.0, 3.0, 3.0, 2.9]}, "highest_power_factor_over_relaxation_time_1e10_W_per_m_K2_s": {"300 K": 15, "600 K": 35, "900 K": 48}, "doping_at_that_power_factor_per_cm3": {"300 K": 6e+20, "600 K": 9e+20, "900 K": 1e+21}, "seebeck_coefficient_at_that_power_factor_microvolt_per_K": {"300 K": -127, "600 K": -158, "900 K": -189}, "gap_of_these_bands_eV": 4.13}, "ground_state": {"method": "r²SCAN", "program": "dft", "energy_above_hull_meV_per_atom": 0, "magnetic_order": "none"}, "notes_on_the_results": {"notes": ["The bands are r²SCAN's, corrected by a fit to HSE06's own levels at 50 k-points. Near the edges the fit misses a point that is left out of it by about 8 meV, on average.", "The bands have a gap of 4.13 eV, against a gap of 3.36 eV in r²SCAN with spin–orbit coupling.", "Within 0.3 eV of their bottom, the conduction bands have minima at Γ (one valley), at Γ (one valley, 0.03 eV higher), at a point near k = (0.5, 0, 0.42) (one valley, 0.07 eV higher), at the zone-boundary point k = (0.5, 0, 0.5) (one valley, 0.09 eV higher) and further off at other points. Here k is in the reciprocal axes of the conventional cell. Valleys with a barrier of under 15 meV between them count as one. Where two bands cross, the interpolation can make the crossing look like a valley.", "The sums count the calculated bands' states within 1.2 eV of the band edges, with BoltzTraP2's limit on the Fermi function's argument (fd._FD_XMAX) set to 60. For the second set, our script finds the mean squared velocity at each energy in bins of 0.005 meV, on up to eight randomly shifted k-meshes.", "BoltzTraP2 interpolated the bands from 720 k-points that symmetry leaves distinct, and misses further points near the edges by about 2 meV. The crystal's lattice planes lie up to 11.9 Å apart, so each k-point near a band edge was put on a line of 16 across the zone, at right angles to those planes. As a check, the sums were repeated with lines of half as many, and with a Fourier series that is smoother from one line to the next, each time with other random shifts. That changes the given tables of Seebeck coefficients and conductivities by 3% or less, with a coefficient's size taken as at least 86 μV/K and at most 500.", "The highest power factor is sought among the dopings of 10¹⁷ to 10²¹ per cm³ that give the coefficient the carriers' own sign, and leave the Fermi level within 0.5 eV of the gap. At 900 K it is still rising at one of those limits."]}, "run_times": {"this_property": ["r²SCAN+SOC single point with band energies, 8 runs (24 atoms, 24 k-points): from 12 s (bands at 1 k-point) to 47 s (bands at 54 k-points) on 16 vCPUs (AMD EPYC), summing to 3.9 min.", "Gaussian-process model of a hybrid's correction to the bands, 4 runs: 2 to 3 s each on 4 vCPUs (AMD EPYC), summing to 9 s.", "HSE06+SOC single point with band energies, 7 runs (24 atoms, 18 k-points, bands at 6 k-points, light settings): 78 to 94 s each on 32 vCPUs (AMD EPYC), summing to 10 min.", "r²SCAN+SOC single point with band energies, 8 runs (24 atoms, 24 k-points): from 43 s (bands at 68 k-points) to 3.7 min (bands at 69 k-points) on 16 vCPUs (Intel Xeon), summing to 17 min.", "BoltzTraP2, band interpolation and Boltzmann transport, 3 runs (24 atoms, 16 bands): from 22 s (395 irreducible k-points) to 32 s (720 irreducible k-points) on 4 vCPUs (AMD EPYC), summing to 83 s.", "BoltzTraP2, band interpolation and search for valleys (24 atoms, 16 bands, 176 irreducible k-points): 3 s on 4 vCPUs (AMD EPYC).", "Together these used 11 vCPU-hours."]}}